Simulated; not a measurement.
{"formula": "Mn5As4", "space_group": "I4/m", "property": "electric field gradients and quadrupole couplings", "method": {"name": "r²SCAN", "program": "dft", "known_error": "In our tests on 74 crystals, none a known magnet or with a U, 83 quadrupole couplings lay typically 10% from the measured ones, but small ones can be far off, and in four salts with nearly degenerate d orbitals Fe's Mössbauer splittings were mostly 1.6 to 3 times too large."}, "notes": ["The gradients are for atoms at rest. Vzz is the tensor's principal value of largest size. A coupling is the size of eQVzz/h, for the isotope's tabulated quadrupole moment Q (Stone, IAEA, INDC(NDS)-0833, 2021). A site's number counts its element's sites in the structure's order.", "The gradients are those of the magnetic state, whose order, uneven filling of the orbitals or slight distortion can give a site a gradient or an asymmetry that the structure's symmetry forbids. Where it makes a site's atoms differ, the largest is given. An NQR line leaves out the hyperfine field of that order, which would split it.", "The remaining notes are on the crystal's structure and ground state.", "r²SCAN can give a metal moments that are too large, or that the real one lacks, and can choose the wrong order.", "r²SCAN's large moments on Mn made several metals' volumes over 5% too large in our tests."], "caution": "Some of these results are doubtful; see the notes after them.", "structure": {"cell": {"a": 9.442, "c": 3.625}, "sites": [["Mn", "2a", 0, 0, 0], ["Mn", "8h", 0.2979, 0.3805, 0], ["As", "8h", 0.0611, 0.2599, 0]], "relaxed_in": "r²SCAN", "starting_structure": "a calculated one from the Alexandria database"}, "values": {"sites": {"Mn1": {"Vzz_1e21_V_per_m2": 4.31, "asymmetry": 0.0, "isotope": "55Mn", "quadrupole_coupling_size_MHz": 34.4, "highest_NQR_line_MHz": 10.3}, "Mn2": {"Vzz_1e21_V_per_m2": -0.69, "asymmetry": 0.6, "isotope": "55Mn", "quadrupole_coupling_size_MHz": 5.53, "highest_NQR_line_MHz": 1.56}, "As": {"Vzz_1e21_V_per_m2": -4.1, "asymmetry": 0.52, "Vzz_axis": "at right angles to c", "isotope": "75As", "quadrupole_coupling_size_MHz": 30.8, "highest_NQR_line_MHz": 16.1}}}, "ground_state": {"method": "r²SCAN", "program": "dft", "energy_above_hull_meV_per_atom": 56, "magnetic_order": "antiferromagnetic"}, "notes_on_the_results": {"notes": ["By Löwdin's projections, As's p orbital along the axis of Vzz holds 1.40 electrons, and the two across it 1.33 each on average. These counts move charge from anions to cations, so they compare only between sites with like neighbours, and to about 0.03 electron. In our tests an imbalance of under 0.2 electron followed the gradient poorly.", "At Mn1 and Mn2, a coarser mesh of k-points may change the gradient by up to a quarter, or by 0.04 × 10²¹ V/m² where it is small.", "The remaining notes are on the crystal's structure and ground state.", "Another structure of this formula, one from the Materials Project in space group Cmc2_1, lies 34 meV per atom below the crystal."]}, "run_times": {"this_property": ["r²SCAN single point with electric field gradients, 2 runs (18 atoms, spin-polarised): 71 s (288 k-points) and 1.7 min (576 k-points) on 16 vCPUs (AMD EPYC).", "r²SCAN single point (18 atoms, 288 k-points, spin-polarised): 81 s on 16 vCPUs (AMD EPYC).", "Together these used 68 vCPU-minutes."]}}